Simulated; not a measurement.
{"formula": "ScPtCu4", "space_group": "F-43m", "property": "orbital make-up of the electronic states", "method": {"name": "r²SCAN, with Löwdin's projections of the states", "program": "our DFT code", "known_error": "In our tests on 61 crystals, our DFT code and VASP agreed within 0.05 eV on a centre and 1 point on a share nine times in ten, but another choice of orbitals often changes a share by 10 to 60% of itself, and typically moves a centre by 0.1 eV, or by 0.3 for an early metal's d and 0.7 for a metal's p."}, "notes": ["Our DFT code projects the states on free atoms' orbitals, made orthogonal by Löwdin's method, and our own script averages over energy, so counts and shares are approximate.", "A shell's centre is the mean energy of the middle 80% of its filled states, over all its element's atoms, and its marks are the means around their 10% and 90% points. Its count includes its share of the bonds, so a formally empty shell has one too.", "Energies are from the Fermi level, and states are counted down to −12 eV, or −17 for Sc 3d. A shell may have gaps between its marks, so its centre is a mean and needn't be a level. Weight in a distant band can pull a mark far out, and the centre too.", "Densities of states are of both spins, and are converged to about 5%, except beside narrow peaks and in dips. Those at the Fermi level are averaged over about 0.1 eV, so beside a steep edge they take in its tail.", "The d shell of Sc is wide enough to take in part of the neighbours' states, so its weight in the filled states and at the Fermi level can be too high.", "These states are calculated without spin–orbit coupling, which would split Pt 5d."], "caution": "Some of these results are doubtful; see the notes after them.", "values": {"filled_shells": {"Sc 3d": {"electrons_per_atom": 1.9, "centre_eV": -2.59, "lower_mark_eV": -5.5, "upper_mark_eV": -0.2}, "Pt 5d": {"electrons_per_atom": 9.2, "centre_eV": -3.11, "lower_mark_eV": -5.0, "upper_mark_eV": -1.5}, "Cu 3d": {"electrons_per_atom": 9.7, "centre_eV": -3.19, "lower_mark_eV": -4.7, "upper_mark_eV": -1.8}}, "states_at_the_fermi_level_per_eV_per_atom": 0.76, "mean_states_per_eV_per_atom_in_ranges_from_the_fermi_level": {"−1.5 to 0 eV": 0.36, "−0.3 to 0 eV": 0.54, "0 to 0.3 eV": 0.62, "0 to 1.5 eV": 0.33}, "shares_at_the_fermi_level_percent": {"Sc 3d": 33, "Cu 3d": 21, "Pt 5d": 4, "the rest": 42}, "states_at_the_fermi_level_per_eV_per_atom_of_its_element": {"Sc 3d": 1.53, "Pt 5d": 0.17, "Cu 3d": 0.24}}, "structure": {"cell": {"a": 6.838}, "sites": [["Sc", "4a", 0, 0, 0], ["Pt", "4c", 0.25, 0.25, 0.25], ["Cu", "16e", 0.6246, 0.6246, 0.6246]], "relaxed_in": "r²SCAN", "starting_structure": "a calculated one from the Alexandria database"}, "ground_state": {"method": "r²SCAN", "program": "our DFT code", "energy_above_hull_meV_per_atom": 20, "magnetic_order": "none"}, "notes_on_the_results": {"notes": ["Within 1.5 eV of the Fermi level the density of states, per eV and atom and averaged over about 0.1 eV, is highest (0.77) at +0.05 eV. It stays above half of that from −0.23 to +0.28 eV. Within 1.5 eV of the Fermi level it is lowest (0.005) at the upper end of that range.", "The rest of the states lies in shells that aren't named, such as most elements' outer s, or in no orbital, as between the atoms. At the Fermi level it is so large that the named shells are a poor description. Most metals' empty p shells aren't projected on, so their neighbours' counts and shares take in part of that weight."]}, "run_times": {"this_property": ["Our DFT code, r²SCAN single point with density of states (6 atoms, 9×9×9 k-mesh, 17×17×17 k-mesh for the density of states): 27 s on 4 vCPUs (AMD EPYC)."]}}